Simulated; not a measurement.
{"series": "On SnF₄(001), one Sn atom takes one C₂H₅ after another", "what_changes": "their number", "about": "These values are gathered from the members' own records, and the series may have further members that aren't given here. A pair of members is compared in the methods that have both. The methods disagree on it if two put it in opposite orders, each by more than any stated margin, and it's otherwise too close to tell if one is within that margin. Signs are counted likewise. A percentage is null where the mean size is within the margin. Agreement between methods doesn't show that they're right.", "quantities": [{"quantity": "the energy to take up the last ligand from its acid, in eV", "methods_and_checks": ["A model of a step in thermal atomic layer etching. Materials and reagents are varied systematically, so this pair needn't be a known or workable etch. Each value is the energy of its equation's right side less the left, so a large positive one is a very unfavourable step. What isn't in square brackets is a gas. Each gas is the one written molecule, though some would condense or form dimers, as those of Al and Ga do strongly. Plane-wave PAW DFT, with no zero-point terms. Learned potentials proposed the structures, r²SCAN+rVV10 converged them, and any other method is a single point on those. RPBE has no dispersion term, so can put a state that dispersion binds, as it does a large adsorbed molecule, far too high. This sort missed our check against the temperatures at which chlorosilanes and TiCl₄ begin to etch fluoride powders, which tests only an order. Over 17 cases, the energy of an atom's whole removal from one flat face in r²SCAN+rVV10 put 28 of 38 like pairs (74%) in the measured order, where the mark was 75% and chance gives 50%. Those cases rest on seven slabs, and no other ligand or sort of surface was tested. With two or more ligands on the atom, one search alone can miss a far lower form. "], "members": [{"member": "1", "note": "[surface] + C₂H₆ → [Sn with 1 C₂H₅] + HF.", "r²SCAN+rVV10": 0.02, "HSE06-D3(BJ)": -0.17, "rev-vdW-DF2": -0.13, "RPBE": 0.23, "ωB97M-V": -0.1}, {"member": "2", "note": "[Sn with 1 C₂H₅] + C₂H₆ → [Sn with 2 C₂H₅] + HF. By a learned potential, the surface with 2 C₂H₅ on its Sn atom and 2 F fewer is metastable by about 1.5 eV.", "r²SCAN+rVV10": 1.91, "HSE06-D3(BJ)": 1.78, "rev-vdW-DF2": 1.75, "RPBE": 2.32, "ωB97M-V": 1.86}, {"member": "3", "note": "[Sn with 2 C₂H₅] + C₂H₆ → [Sn with 3 C₂H₅] + HF. With 3 C₂H₅, 1 C₂H₅ lies under the surface, and no way there was calculated. So that state's energy isn't that of binding on top. With 3 C₂H₅, a ligand is mainly bonded to a neighbouring Sn atom. By a learned potential, the surface with 3 C₂H₅ on its Sn atom and 3 F fewer is metastable by about 1.7 eV.", "r²SCAN+rVV10": 2.03, "HSE06-D3(BJ)": 1.49, "rev-vdW-DF2": 1.23, "ωB97M-V": 1.83}, {"member": "4", "note": "No reliable value was found."}]}, {"quantity": "the energy for the atom to leave with its ligands, in eV", "methods_and_checks": ["A model of a step in thermal atomic layer etching. Materials and reagents are varied systematically, so this pair needn't be a known or workable etch. Each value is the energy of its equation's right side less the left, so a large positive one is a very unfavourable step. What isn't in square brackets is a gas. Each gas is the one written molecule, though some would condense or form dimers, as those of Al and Ga do strongly. Plane-wave PAW DFT, with no zero-point terms. Learned potentials proposed the structures, r²SCAN+rVV10 converged them, and any other method is a single point on those. RPBE has no dispersion term, so can put a state that dispersion binds, as it does a large adsorbed molecule, far too high. This sort missed our check against the temperatures at which chlorosilanes and TiCl₄ begin to etch fluoride powders, which tests only an order. Over 17 cases, the energy of an atom's whole removal from one flat face in r²SCAN+rVV10 put 28 of 38 like pairs (74%) in the measured order, where the mark was 75% and chance gives 50%. Those cases rest on seven slabs, and no other ligand or sort of surface was tested. With two or more ligands on the atom, one search alone can miss a far lower form. "], "members": [{"member": "1", "note": "[Sn with 1 C₂H₅] → [vacancy] + SnF₃(C₂H₅).", "r²SCAN+rVV10": 4.84, "HSE06-D3(BJ)": 4.37, "rev-vdW-DF2": 3.59, "RPBE": 1.52, "ωB97M-V": 4.61}, {"member": "2", "note": "[Sn with 2 C₂H₅] → [vacancy] + SnF₂(C₂H₅)₂. By a learned potential, the surface with 2 C₂H₅ on its Sn atom and 2 F fewer is metastable by about 1.5 eV.", "r²SCAN+rVV10": 3.71, "HSE06-D3(BJ)": 3.25, "rev-vdW-DF2": 2.55, "RPBE": 0.01, "ωB97M-V": 3.46}, {"member": "3", "note": "[Sn with 3 C₂H₅] → [vacancy] + SnF(C₂H₅)₃. With 3 C₂H₅, 1 C₂H₅ lies under the surface, and no way there was calculated. So that state's energy isn't that of binding on top. With 3 C₂H₅, a ligand is mainly bonded to a neighbouring Sn atom. By a learned potential, the surface with 3 C₂H₅ on its Sn atom and 3 F fewer is metastable by about 1.7 eV.", "r²SCAN+rVV10": 2.84, "HSE06-D3(BJ)": 2.75, "rev-vdW-DF2": 2.4, "ωB97M-V": 2.66}, {"member": "4", "note": "No reliable value was found."}]}, {"quantity": "the energy of the whole removal from this site, in eV", "methods_and_checks": ["A model of a step in thermal atomic layer etching. Materials and reagents are varied systematically, so this pair needn't be a known or workable etch. Each value is the energy of its equation's right side less the left, so a large positive one is a very unfavourable step. What isn't in square brackets is a gas. Each gas is the one written molecule, though some would condense or form dimers, as those of Al and Ga do strongly. Plane-wave PAW DFT, with no zero-point terms. Learned potentials proposed the structures, r²SCAN+rVV10 converged them, and any other method is a single point on those. RPBE has no dispersion term, so can put a state that dispersion binds, as it does a large adsorbed molecule, far too high. This sort missed our check against the temperatures at which chlorosilanes and TiCl₄ begin to etch fluoride powders, which tests only an order. Over 17 cases, the energy of an atom's whole removal from one flat face in r²SCAN+rVV10 put 28 of 38 like pairs (74%) in the measured order, where the mark was 75% and chance gives 50%. Those cases rest on seven slabs, and no other ligand or sort of surface was tested. With two or more ligands on the atom, one search alone can miss a far lower form. "], "members": [{"member": "1", "note": "[surface] + C₂H₆ → [vacancy] + SnF₃(C₂H₅) + HF.", "r²SCAN+rVV10": 4.87, "HSE06-D3(BJ)": 4.2, "rev-vdW-DF2": 3.47, "RPBE": 1.75, "ωB97M-V": 4.51}, {"member": "2", "note": "[surface] + 2 C₂H₆ → [vacancy] + SnF₂(C₂H₅)₂ + 2 HF.", "r²SCAN+rVV10": 5.64, "HSE06-D3(BJ)": 4.86, "rev-vdW-DF2": 4.17, "RPBE": 2.56, "ωB97M-V": 5.22}, {"member": "3", "note": "[surface] + 3 C₂H₆ → [vacancy] + SnF(C₂H₅)₃ + 3 HF.", "r²SCAN+rVV10": 6.8, "HSE06-D3(BJ)": 5.84, "rev-vdW-DF2": 5.24, "RPBE": 3.71, "ωB97M-V": 6.26}, {"member": "4", "note": "[surface] + 4 C₂H₆ → [vacancy] + Sn(C₂H₅)₄ + 4 HF. Its own record lists a doubt.", "r²SCAN+rVV10": 8.05, "HSE06-D3(BJ)": 6.93, "rev-vdW-DF2": 6.41, "RPBE": 5.03, "ωB97M-V": 7.39}], "agreement": {"margin": 0.03, "all methods but RPBE": {"on_each_member's_sign": {"agree": 4, "disagree": 0}, "on_each_pair's_order": {"agree": 6, "disagree": 0}}, "all methods": {"on_each_member's_sign": {"agree": 4, "disagree": 0}, "on_each_pair's_order": {"agree": 6, "disagree": 0}}, "HSE06-D3(BJ) against r²SCAN+rVV10": {"on_each_member's_sign": {"agree": 4, "disagree": 0}, "on_each_pair's_order": {"agree": 6, "disagree": 0}, "mean_difference": -0.883, "mean_absolute_difference_as_percent_of_the_mean_size": 13.9, "mean_absolute_difference_in_changes_between_members_as_percent_of_their_mean_size": 14.3}, "rev-vdW-DF2 against r²SCAN+rVV10": {"on_each_member's_sign": {"agree": 4, "disagree": 0}, "on_each_pair's_order": {"agree": 6, "disagree": 0}, "mean_difference": -1.52, "mean_absolute_difference_as_percent_of_the_mean_size": 23.9, "mean_absolute_difference_in_changes_between_members_as_percent_of_their_mean_size": 7.6}, "ωB97M-V against r²SCAN+rVV10": {"on_each_member's_sign": {"agree": 4, "disagree": 0}, "on_each_pair's_order": {"agree": 6, "disagree": 0}, "mean_difference": -0.495, "mean_absolute_difference_as_percent_of_the_mean_size": 7.8, "mean_absolute_difference_in_changes_between_members_as_percent_of_their_mean_size": 9.5}, "RPBE against r²SCAN+rVV10": {"on_each_member's_sign": {"agree": 4, "disagree": 0}, "on_each_pair's_order": {"agree": 6, "disagree": 0}, "mean_difference": -3.08, "mean_absolute_difference_as_percent_of_the_mean_size": 48.5, "mean_absolute_difference_in_changes_between_members_as_percent_of_their_mean_size": 2.9}}}, {"quantity": "the energy of the whole removal from the bulk crystal, in eV", "methods_and_checks": ["A model of a step in thermal atomic layer etching. Materials and reagents are varied systematically, so this pair needn't be a known or workable etch. Each value is the energy of its equation's right side less the left, so a large positive one is a very unfavourable step. What isn't in square brackets is a gas. Each gas is the one written molecule, though some would condense or form dimers, as those of Al and Ga do strongly. Plane-wave PAW DFT, with no zero-point terms. Learned potentials proposed the structures, r²SCAN+rVV10 converged them, and any other method is a single point on those. RPBE has no dispersion term, so can put a state that dispersion binds, as it does a large adsorbed molecule, far too high. This sort missed our check against the temperatures at which chlorosilanes and TiCl₄ begin to etch fluoride powders, which tests only an order. Over 17 cases, the energy of an atom's whole removal from one flat face in r²SCAN+rVV10 put 28 of 38 like pairs (74%) in the measured order, where the mark was 75% and chance gives 50%. Those cases rest on seven slabs, and no other ligand or sort of surface was tested. With two or more ligands on the atom, one search alone can miss a far lower form. "], "members": [{"member": "1", "note": "[Sn's share of the crystal] + C₂H₆ → SnF₃(C₂H₅) + HF.", "r²SCAN+rVV10": 2.43, "HSE06-D3(BJ)": 1.9, "rev-vdW-DF2": 1.66, "RPBE": 0.57, "ωB97M-V": 2.18}, {"member": "2", "note": "[Sn's share of the crystal] + 2 C₂H₆ → SnF₂(C₂H₅)₂ + 2 HF.", "r²SCAN+rVV10": 3.21, "HSE06-D3(BJ)": 2.56, "rev-vdW-DF2": 2.36, "RPBE": 1.39, "ωB97M-V": 2.89}, {"member": "3", "note": "[Sn's share of the crystal] + 3 C₂H₆ → SnF(C₂H₅)₃ + 3 HF.", "r²SCAN+rVV10": 4.37, "HSE06-D3(BJ)": 3.54, "rev-vdW-DF2": 3.43, "RPBE": 2.54, "ωB97M-V": 3.92}, {"member": "4", "note": "[Sn's share of the crystal] + 4 C₂H₆ → Sn(C₂H₅)₄ + 4 HF. Its own record lists a doubt.", "r²SCAN+rVV10": 5.62, "HSE06-D3(BJ)": 4.63, "rev-vdW-DF2": 4.6, "RPBE": 3.85, "ωB97M-V": 5.06}], "agreement": {"margin": 0.03, "all methods but RPBE": {"on_each_member's_sign": {"agree": 4, "disagree": 0}, "on_each_pair's_order": {"agree": 6, "disagree": 0}}, "all methods": {"on_each_member's_sign": {"agree": 4, "disagree": 0}, "on_each_pair's_order": {"agree": 6, "disagree": 0}}, "HSE06-D3(BJ) against r²SCAN+rVV10": {"on_each_member's_sign": {"agree": 4, "disagree": 0}, "on_each_pair's_order": {"agree": 6, "disagree": 0}, "mean_difference": -0.75, "mean_absolute_difference_as_percent_of_the_mean_size": 19.2, "mean_absolute_difference_in_changes_between_members_as_percent_of_their_mean_size": 14.5}, "rev-vdW-DF2 against r²SCAN+rVV10": {"on_each_member's_sign": {"agree": 4, "disagree": 0}, "on_each_pair's_order": {"agree": 6, "disagree": 0}, "mean_difference": -0.895, "mean_absolute_difference_as_percent_of_the_mean_size": 22.9, "mean_absolute_difference_in_changes_between_members_as_percent_of_their_mean_size": 7.8}, "ωB97M-V against r²SCAN+rVV10": {"on_each_member's_sign": {"agree": 4, "disagree": 0}, "on_each_pair's_order": {"agree": 6, "disagree": 0}, "mean_difference": -0.395, "mean_absolute_difference_as_percent_of_the_mean_size": 10.1, "mean_absolute_difference_in_changes_between_members_as_percent_of_their_mean_size": 9.9}, "RPBE against r²SCAN+rVV10": {"on_each_member's_sign": {"agree": 4, "disagree": 0}, "on_each_pair's_order": {"agree": 6, "disagree": 0}, "mean_difference": -1.82, "mean_absolute_difference_as_percent_of_the_mean_size": 46.6, "mean_absolute_difference_in_changes_between_members_as_percent_of_their_mean_size": 2.6}}}, {"quantity": "the energy to take up the last ligand from another reagent, in eV", "methods_and_checks": ["A model of a step in thermal atomic layer etching. Materials and reagents are varied systematically, so this pair needn't be a known or workable etch. Each value is the energy of its equation's right side less the left, so a large positive one is a very unfavourable step. What isn't in square brackets is a gas. Each gas is the one written molecule, though some would condense or form dimers, as those of Al and Ga do strongly. Plane-wave PAW DFT, with no zero-point terms. Learned potentials proposed the structures, r²SCAN+rVV10 converged them, and any other method is a single point on those. RPBE has no dispersion term, so can put a state that dispersion binds, as it does a large adsorbed molecule, far too high. This sort missed our check against the temperatures at which chlorosilanes and TiCl₄ begin to etch fluoride powders, which tests only an order. Over 17 cases, the energy of an atom's whole removal from one flat face in r²SCAN+rVV10 put 28 of 38 like pairs (74%) in the measured order, where the mark was 75% and chance gives 50%. Those cases rest on seven slabs, and no other ligand or sort of surface was tested. With two or more ligands on the atom, one search alone can miss a far lower form. "], "members": [{"member": "1", "note": "[surface] + Zn(C₂H₅)₂ → [Sn with 1 C₂H₅] + ZnF(C₂H₅).", "r²SCAN+rVV10": -1.3, "HSE06-D3(BJ)": -1.39, "rev-vdW-DF2": -1.4, "RPBE": -1.05, "ωB97M-V": -1.36}, {"member": "2", "note": "[Sn with 1 C₂H₅] + Zn(C₂H₅)₂ → [Sn with 2 C₂H₅] + ZnF(C₂H₅). By a learned potential, the surface with 2 C₂H₅ on its Sn atom and 2 F fewer is metastable by about 1.5 eV.", "r²SCAN+rVV10": 0.59, "rev-vdW-DF2": 0.48, "RPBE": 1.04, "ωB97M-V": 0.6}, {"member": "3", "note": "[Sn with 2 C₂H₅] + Zn(C₂H₅)₂ → [Sn with 3 C₂H₅] + ZnF(C₂H₅). With 3 C₂H₅, 1 C₂H₅ lies under the surface, and no way there was calculated. So that state's energy isn't that of binding on top. With 3 C₂H₅, a ligand is mainly bonded to a neighbouring Sn atom. By a learned potential, the surface with 3 C₂H₅ on its Sn atom and 3 F fewer is metastable by about 1.7 eV.", "r²SCAN+rVV10": 0.71, "HSE06-D3(BJ)": 0.27, "rev-vdW-DF2": -0.04, "ωB97M-V": 0.57}, {"member": "4", "note": "No reliable value was found."}]}, {"quantity": "the energy of the whole removal from this site by that reagent, in eV", "methods_and_checks": ["A model of a step in thermal atomic layer etching. Materials and reagents are varied systematically, so this pair needn't be a known or workable etch. Each value is the energy of its equation's right side less the left, so a large positive one is a very unfavourable step. What isn't in square brackets is a gas. Each gas is the one written molecule, though some would condense or form dimers, as those of Al and Ga do strongly. Plane-wave PAW DFT, with no zero-point terms. Learned potentials proposed the structures, r²SCAN+rVV10 converged them, and any other method is a single point on those. RPBE has no dispersion term, so can put a state that dispersion binds, as it does a large adsorbed molecule, far too high. This sort missed our check against the temperatures at which chlorosilanes and TiCl₄ begin to etch fluoride powders, which tests only an order. Over 17 cases, the energy of an atom's whole removal from one flat face in r²SCAN+rVV10 put 28 of 38 like pairs (74%) in the measured order, where the mark was 75% and chance gives 50%. Those cases rest on seven slabs, and no other ligand or sort of surface was tested. With two or more ligands on the atom, one search alone can miss a far lower form. "], "members": [{"member": "1", "note": "[surface] + Zn(C₂H₅)₂ → [vacancy] + SnF₃(C₂H₅) + ZnF(C₂H₅).", "r²SCAN+rVV10": 3.55, "HSE06-D3(BJ)": 2.98, "rev-vdW-DF2": 2.2, "RPBE": 0.46, "ωB97M-V": 3.25}, {"member": "2", "note": "[surface] + 2 Zn(C₂H₅)₂ → [vacancy] + SnF₂(C₂H₅)₂ + 2 ZnF(C₂H₅).", "r²SCAN+rVV10": 3.01, "HSE06-D3(BJ)": 2.43, "rev-vdW-DF2": 1.64, "RPBE": 0.0, "ωB97M-V": 2.7}, {"member": "3", "note": "[surface] + 3 Zn(C₂H₅)₂ → [vacancy] + SnF(C₂H₅)₃ + 3 ZnF(C₂H₅).", "r²SCAN+rVV10": 2.84, "HSE06-D3(BJ)": 2.19, "rev-vdW-DF2": 1.44, "RPBE": -0.13, "ωB97M-V": 2.47}, {"member": "4", "note": "[surface] + 4 Zn(C₂H₅)₂ → [vacancy] + Sn(C₂H₅)₄ + 4 ZnF(C₂H₅). Its own record lists a doubt.", "r²SCAN+rVV10": 2.78, "HSE06-D3(BJ)": 2.06, "rev-vdW-DF2": 1.35, "RPBE": -0.1, "ωB97M-V": 2.35}], "agreement": {"margin": 0.03, "all methods but RPBE": {"on_each_member's_sign": {"agree": 4, "disagree": 0}, "on_each_pair's_order": {"agree": 6, "disagree": 0}}, "all methods": {"on_each_member's_sign": {"agree": 1, "disagree": 2, "too_close_to_tell": 1}, "on_each_pair's_order": {"agree": 5, "disagree": 0, "too_close_to_tell": 1}}, "HSE06-D3(BJ) against r²SCAN+rVV10": {"on_each_member's_sign": {"agree": 4, "disagree": 0}, "on_each_pair's_order": {"agree": 6, "disagree": 0}, "mean_difference": -0.63, "mean_absolute_difference_as_percent_of_the_mean_size": 20.7, "mean_absolute_difference_in_changes_between_members_as_percent_of_their_mean_size": 21.0}, "rev-vdW-DF2 against r²SCAN+rVV10": {"on_each_member's_sign": {"agree": 4, "disagree": 0}, "on_each_pair's_order": {"agree": 6, "disagree": 0}, "mean_difference": -1.39, "mean_absolute_difference_as_percent_of_the_mean_size": 45.6, "mean_absolute_difference_in_changes_between_members_as_percent_of_their_mean_size": 10.9}, "ωB97M-V against r²SCAN+rVV10": {"on_each_member's_sign": {"agree": 4, "disagree": 0}, "on_each_pair's_order": {"agree": 6, "disagree": 0}, "mean_difference": -0.352, "mean_absolute_difference_as_percent_of_the_mean_size": 11.6, "mean_absolute_difference_in_changes_between_members_as_percent_of_their_mean_size": 18.1}, "RPBE against r²SCAN+rVV10": {"on_each_member's_sign": {"agree": 1, "disagree": 2, "too_close_to_tell": 1}, "on_each_pair's_order": {"agree": 5, "disagree": 0, "too_close_to_tell": 1}, "mean_difference": -2.99, "mean_absolute_difference_as_percent_of_the_mean_size": 98.1, "mean_absolute_difference_in_changes_between_members_as_percent_of_their_mean_size": 27.0}}}]}